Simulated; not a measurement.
{"formula": "Ta2Ir2Au", "space_group": "P4/mbm", "property": "Mössbauer parameters", "of": {"nucleus": "197Au"}, "method": {"name": "r²SCAN", "program": "dft", "known_error": "Those of linear gold(I) were 11 to 38% too small, and those of square-planar gold(III) up to 1.9 mm/s off, most of all where the measured one is near zero."}, "notes": ["Spin–orbit coupling is left out, which can move the gradients at and beside Ta, Ir and Au. In our tests it moved some heavy elements' by next to nothing, and Bi's in Bi₂Se₃ by over half."], "structure": {"cell": {"a": 7.604, "c": 2.921}, "sites": [["Ta", "4g", 0.1627, 0.6627, 0], ["Ir", "4h", 0.3672, 0.8672, 0.5], ["Au", "2b", 0, 0, 0.5]], "relaxed_in": "r²SCAN", "starting_structure": "a calculated one from the Alexandria database"}, "values": {"sites": {"Au": {"isomer_shift_mm_per_s": null, "quadrupole_splitting_mm_per_s": 1.66, "Vzz_1e21_V_per_m2": 15.6, "asymmetry": 0, "Vzz_axis": "along c (towards a neighbouring Au)"}}}, "ground_state": {"method": "r²SCAN", "program": "dft", "energy_above_hull_meV_per_atom": 55, "magnetic_order": "none"}, "notes_on_the_results": {"notes": ["The parameters are for atoms at rest. Velocities are for the γ ray of 77.3 keV. The splitting has the sign of eQVzz, for the ground level's tabulated quadrupole moment Q of +547 mb (Stone, IAEA, INDC(NDS)-0833, 2021).", "At Au the isomer shift comes out as +1.01 mm/s.", "By Löwdin's projections in the DFT code, Au's d orbitals hold 9.64 electrons, and dxy + dx²−y² − (dxz + dyz)/2 − dz² is −0.05, with z along the axis of Vzz. These counts move charge from anions to cations, so they compare only between sites with like neighbours, and to about 0.03 electron. A positive imbalance makes Vzz more positive, but uneven p orbitals, which aren't counted, often outweigh it.", "The isomer shift is against a source in Pt, from the density at the nucleus by a straight line that is fitted to the measured shifts of 12 sites. It misses those by nearly a fifth of their range, so the shift isn't given as a value."]}, "run_times": {"this_property": ["r²SCAN single point with electric field gradients (10 atoms, 2,304 k-points): 3.2 min on 4 vCPUs (Intel Xeon).", "r²SCAN single point with electric field gradients on a coarser k-mesh as a check (10 atoms, 1,078 k-points): 67 s on 4 vCPUs (Intel Xeon).", "r²SCAN single point (10 atoms, 550 k-points): 41 s on 4 vCPUs (Intel Xeon).", "Together these used 20 vCPU-minutes."]}}